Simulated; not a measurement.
{"formula": "GeSiSe3", "space_group": "C2/m", "property": "point defect", "of": {"defect": "Al on Si's site"}, "method": {"name": "r²SCAN+rVV10 supercell at one k-point, searched from several starting structures in PBEsol, corrected for its size, and set against HSE06's band edges", "program": "VASP 6.6.1, with our DFT code for the band edges and the permittivity, and pydefect 0.10.1 for the correction", "known_error": "Twenty-four acceptors' levels were 0.26 eV from measured ones on average, and mostly too deep, and localised holes were up to 0.8 eV too deep; formation energies were 0.5 eV off for Schottky and Frenkel pairs, nearly all in halides, and a like calculation of neutral oxygen vacancies was 0.8 eV off."}, "notes": ["Charges from +1 to −1 were calculated, in a supercell of 50 atoms whose images lie 10.9 Å apart. There, at one mean-value k-point, away from Γ, VASP relaxed nine defect structures with PBEsol, and then, with r²SCAN+rVV10, the best at each charge that the defect held. A relaxation stops, often at its first step in the second functional, once it is predicted to gain under 4 meV more in the first or 8 meV in the second, and that gain is counted. One that runs out of steps may have up to 50 meV left. The size correction (after Kumagai and Oba) uses a static permittivity of 7.3 to 11.8 by axis.", "Only the nearest neighbours are listed, so longer bonds may be left out."], "caution": "Some of these results are doubtful; see the notes after them.", "structure": {"cell": {"a": 11.943, "b": 3.627, "c": 11.646, "beta": 91.08}, "sites": [["Ge", "4i", 0.101, 0, 0.1245], ["Si", "4i", 0.3911, 0, 0.296], ["Se", "4i", 0.1478, 0, 0.5868], ["Se", "4i", 0.312, 0, 0.1205], ["Se", "4i", 0.4155, 0, 0.7193]], "relaxed_in": "r²SCAN+rVV10", "starting_structure": "a calculated one from the Alexandria database"}, "values": {"host_band_gap_eV": 1.54, "stable_charges": [0, -1], "further_charges_may_be_stable": true, "transition_levels": [{"charges": "0/-1", "above_valence_band_eV": 0.14, "below_conduction_band_eV": 1.4}], "formation_energy_with_fermi_level_at_valence_band_top_eV": {"0": 0.44, "-1": 0.58}, "formation_energy_with_fermi_level_in_mid_gap_eV": -0.19, "growth_for_these_energies": {"favours_the_defect": "most", "chemical_potentials_from_elements_at_0_K_eV": {"Al": -1.85, "Si": -0.68}, "in_equilibrium_with": ["the phases into which the crystal would decompose, in its place", "solid GeSe from Alexandria", "solid SiSe₂ (structure by analogy)", "solid Al₂Se₃ from the Materials Project", "solid GeSe₂ from the Materials Project"]}, "unpaired_electrons": {"0": 1, "-1": 0}}, "ground_state": {"method": "r²SCAN+rVV10", "program": "our DFT code", "energy_above_hull_meV_per_atom": 63, "magnetic_order": "none"}, "notes_on_the_results": {"notes": ["Aligned by the mean electrostatic potential, HSE06's valence-band top lies 0.28 eV below r²SCAN+rVV10's, and its conduction-band bottom 0.21 eV above r²SCAN+rVV10's, whose gap is 1.05 eV with the supercell's settings. Unless it is said below, a deep level stays put while those edges move, so its depth changes by that edge's shift.", "At the level (0/−1) the hole is localised on a pair of Se that were 3.62 Å apart. Its energy is taken from the orbital that it empties, in the distorted cell with that orbital filled, since r²SCAN would spread it out, and moves with the valence-band top from r²SCAN to HSE06. In our tests holes that spread this far over their neighbours came out 0.2 to 0.3 eV too deep in a cell of the usual size. So this acceptor may really be shallow. It isn't known whether the defect can turn positive, since no starting structure put a second hole into the first one's distortion.", "At a charge of −1, it has 4 Se at 2.36 to 2.42 Å, where Si had 4 Se at 2.24 to 2.32 Å. At a charge of 0 the defect has the localised hole. It is shared by two Se, which close from 3.62 to 3.41 Å and hold 29% and 26% of its orbital.", "These energies put the crystal 63 meV per atom above its competing phases of other formulas, so it is taken as level with them, which narrows the chemical potentials' range or fixes them.", "These further numbers aren't settled. The distortion that traps the hole costs 0.23 eV, so that its light would peak at 1.17 eV.", "With the Fermi level less than 0.97 eV below the conduction-band bottom its energy is below zero, so it would form until it had pushed the Fermi level back. No growth is in equilibrium with so unstable a crystal. Its own atoms' chemical potentials are on average 0.06 eV higher than those that are used, and one element's may be many times that, which would shift the formation energies, but not the levels.", "The remaining notes are on the crystal's structure and ground state.", "At its size, the gap in r²SCAN+rVV10 is typically 20 to 40% too narrow, by our tests, and can be under half the real one."]}, "run_times": {"this_property": ["Our DFT code, r²SCAN single point, 2 runs (10 atoms): 9 s (48 k-points) and 18 s (160 k-points) on 4 vCPUs (Intel Xeon 6975P-C).", "Our DFT code, r²SCAN single point with band energies, 3 runs (10 atoms, 48 k-points): from 9 s (bands at 10 k-points) to 17 s (bands at 31 k-points) on 4 vCPUs (Intel Xeon), summing to 42 s.", "Our DFT code, HSE06 single point with band energies (10 atoms, 96 k-points, bands at 2 k-points): 35 min on 16 vCPUs (AMD EPYC).", "Our DFT code, r²SCAN single point with band energies (10 atoms, 96 k-points, bands at 4 k-points): 15 s on 4 vCPUs (AMD EPYC).", "Our DFT code, r²SCAN DFPT Γ-point phonons, permittivity and Born charges with their ground state (10 atoms, 96 k-points, 324-point k-mesh for the density and further k-points of its own for the field's response): 1.9 min on 16 vCPUs (AMD EPYC).", "pydefect, finite-size charge corrections, 15 runs: 2 to 3 s each on 4 vCPUs, summing to 33 s.", "Its runs, timed or not, include those on the perfect crystal, and any on an element, but not those behind its hull of competing phases."]}}